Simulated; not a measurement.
{"formula": "Ag2PbHgBr6", "space_group": "R3", "property": "Bader charges", "method": {"name": "r²SCAN+rVV10, with Bader's analysis of the density", "program": "our DFT code", "known_error": "In our tests on over 100 crystals, our DFT code's and VASP's mean charges of an element differed by 0.01 e in the median, and by about 0.3 e at most, in perchlorates, where our DFT code's match a calculation with all the electrons."}, "notes": ["A Bader charge is not an oxidation state: in a salt it's usually smaller, and in an alloy it also counts how the atoms share the space.", "Our own script averages the atoms' charges, and gives any maximum of the density on a bond between two like atoms of a non-metal or metalloid to those atoms.", "The values leave out spin–orbit coupling.", "The remaining notes are on the crystal's structure and ground state.", "r²SCAN+rVV10 puts Cu's and Ag's filled d levels too high, so such a compound's gap is typically 1 to 2 eV too narrow, and can close."], "values": {"mean_charges_e": {"Ag": 0.53, "Pb": 1.2, "Hg": 0.78, "Br": -0.51}, "mean_basin_volumes_Å3": {"Ag": 20.0, "Pb": 25.2, "Hg": 21.6, "Br": 34.2}}, "structure": {"cell": {"a": 7.178, "c": 19.753}, "sites": [["Ag", "3a", 0, 0, 0], ["Ag", "3a", 0, 0, 0.495], ["Pb", "3a", 0, 0, 0.1886], ["Hg", "3a", 0, 0, 0.6882], ["Br", "9b", 0.0045, 0.3299, 0.0874], ["Br", "9b", 0.0218, 0.7051, 0.5926]], "relaxed_in": "r²SCAN+rVV10", "starting_structure": "a calculated one from the Alexandria database"}, "ground_state": {"method": "r²SCAN+rVV10", "program": "our DFT code", "energy_above_hull_meV_per_atom": 41, "magnetic_order": "none"}, "run_times": {"this_property": ["Our DFT code, r²SCAN+rVV10 single point with Bader charges (10 atoms, 162 k-points): 28 s on 4 vCPUs (AMD EPYC)."]}}